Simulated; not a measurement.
{"material": "amorphous Hf₅₉Ti₃₁Si₁₀ oxide", "nominal_atomic_percent": {"Hf": 19.67, "O": 66.67, "Si": 3.33, "Ti": 10.33}, "how_its_cells_were_made": "The learned potential PET-MAD-S 1.6 cooled 6 melts of about 100 atoms (starting temperature 3900 to 4300 K) at 86 to 94 K/ps, with its pressure corrected to DFT's, to 45% of their starting temperature, and then to 300 K in a few ps. VASP, in r²SCAN+rVV10 without spin, then relaxed each glass's atoms and volume at 0 K. Springs kept the hot anions from pairing. So fast a quench leaves more disorder than a real glass has, and the composition may really crystallise or unmix.", "cells": 6, "density": {"method": "The volume that VASP's r²SCAN+rVV10 gave after the learned potential's quench.", "known_error": "It was 4% from the measured density (root mean square) in 45 oxide glasses and dense films.", "g_per_cm3": 7.07}, "thermal_conductivity": {"method": "Calculated by the harmonic theory of Allen and Feldman, in r²SCAN+rVV10 without spin, by our plane-wave PAW DFT code. That relaxed each cell's atoms again at its volume, to 0.003 eV/Å, and found its force constants by perturbation theory, at 500 eV and Γ. They were interpolated to 4×4×4 wavevectors, with the long-ranged forces of the Born charges. A mode's diffusivity sums its couplings to the others by the heat flux, and we gave that sum's delta function a Gaussian's standard deviation of 1.2 meV, which is four spacings of the lower half of the modes. The modes have Bose–Einstein statistics, and the structure is frozen at every temperature. Anharmonicity, the long free paths of sound waves, any electrons' heat and a film's interfaces are left out.", "known_error": "It usually reads low, and it failed its check on films. For about 55 bulk oxide glasses at room temperature, it gave a median 0.8 of the measured value, and 0.65 to 1.1 for eight in ten. About a quarter of those were measured as diffusivities, which we multiplied by our own heat capacities. For 19 oxide and nitride films the median was 0.8 too, but that range was 0.5 to 1.6, and it predicted the changes between one laboratory's films no better than assuming none. In–Zn and In–Ga–Zn oxides read 0.45 to 0.75, and no oxide of Hf or Zr could be checked. Other temperatures are nearly unchecked, and the cold values can be much lower still, as Si₃N₄'s was at 100 K.", "numerical_tests": "In tests on three to fourteen oxide cells each, other k-points, a higher cutoff or HSE06 moved the value at 300 K by under 2%. Twice the atoms moved Al₂O₃'s by 2%, and SiO₂'s by −1 ± 8%. VASP's force constants, with our own sum, agreed within 3% in two cells.", "at_300_k_w_per_m_k": 0.818, "its_standard_error_over_the_cells": 0.01, "by_cell_at_300_k_w_per_m_k": {"1": 0.804, "2": 0.788, "3": 0.863, "4": 0.806, "5": 0.853, "6": 0.792}, "thermal_diffusivity_at_300_k_mm2_per_s": 0.329, "by_temperature_w_per_m_k": {"100 K": 0.372, "150 K": 0.531, "200 K": 0.655, "250 K": 0.749, "300 K": 0.818, "400 K": 0.906, "500 K": 0.957, "600 K": 0.988}}, "minimum_thermal_conductivity": {"method": "Cahill and Pohl's formula, for comparison, with the speeds of sound from Voigt's averages of VASP's r²SCAN+rVV10 elastic constants. For those a learned potential proposed how the ions follow a strain.", "known_error": "For about 75 oxides and nitrides, the value at 300 K was a median 1.0 times the measured one, and 0.7 to 1.6 for eight in ten. Such cells' Young's moduli average about a fifth under the measured ones, so the speeds are probably a tenth low.", "longitudinal_and_transverse_speeds_km_per_s": [5.12, 2.62], "at_300_k_w_per_m_k": 0.97, "at_high_temperature_w_per_m_k": 1.1}, "thermodynamics": {"method": "Our harmonic sums over the same r²SCAN+rVV10 modes of our DFT code, at constant volume.", "known_error": "They weren't checked against measurements. They leave out anharmonicity, expansion, the glass transition and the configurational entropy.", "heat_capacity_j_per_g_k": {"100 K": 0.139, "150 K": 0.213, "200 K": 0.272, "250 K": 0.318, "300 K": 0.352, "400 K": 0.397, "500 K": 0.423, "600 K": 0.439}, "vibrational_entropy_at_300_k_j_per_k_and_mole_of_atoms": 18.6, "zero_point_energy_mev_per_atom": 73.8}, "vibrations": {"method": "Our sums over the same harmonic r²SCAN+rVV10 modes and Allen–Feldman diffusivities of our DFT code, with the cells pooled. A participation ratio is 1 where all atoms share a mode's energy equally.", "known_error": "They weren't checked against measurements. In four cells of various glasses, VASP's wavenumbers agreed within about 5 cm⁻¹ (root mean square). So small a cell describes the lowest band poorly, and overstates a localised mode's participation ratio.", "columns": ["per cent of the modes", "their mean diffusivity in mm²/s", "per cent of the conductivity at 300 K", "their mean participation ratio at Γ", "per cent of the infrared intensity at Γ, by the Born charges of every cell"], "by_wavenumber_per_cm": {"0 to 100": [8.3, 0.54, 18.4, 0.2, 0.8], "100 to 200": [16.9, 0.339, 22.8, 0.3, 4.5], "200 to 300": [15.4, 0.288, 16.5, 0.39, 12.2], "300 to 400": [14.3, 0.296, 14.1, 0.39, 20.9], "400 to 500": [13.7, 0.293, 11.5, 0.35, 19.0], "500 to 600": [11.5, 0.287, 8.0, 0.31, 16.3], "600 to 700": [7.2, 0.333, 4.8, 0.28, 10.6], "700 to 800": [5.7, 0.294, 2.7, 0.23, 5.5], "800 to 900": [3.8, 0.206, 1.0, 0.13, 4.8], "900 to 1000": [2.3, 0.095, 0.2, 0.06, 3.4], "1000 to 1100": [0.8, 0.073, 0.0, 0.04, 2.0]}}, "dielectric_response": {"method": "Perturbation theory in r²SCAN+rVV10 by our DFT code, on a shifted 2×2×2 mesh, with the ions' part from the harmonic modes at Γ. One soft mode can dominate that part in a cell, so these are medians over every cell.", "known_error": "These weren't themselves checked against measurements. In 356 oxide cells both constants were a median 2% above those of a method in VASP, whose static constant erred by about 25% against measured oxides. That one was 1.6 to 1.8 times too high for five of nine films with much La or Zr, and only 0.4 to 0.6 of the four highest measured constants, those of Nb₂O₅, SrTa₂O₆, LaLuO₃ and a bismuth borate.", "electronic_dielectric_constant": 4.42, "static_dielectric_constant": 19.3, "mean_born_charges_e": {"Hf": 5.11, "O": -2.43, "Si": 3.71, "Ti": 4.78}}, "run_times": ["r²SCAN+rVV10 relaxation, perturbation theory with a field and Allen–Feldman sums in our DFT code, 6 runs (99 to 102 atoms): 716 to 837 s each on 16 vCPUs (AMD EPYC)."]}